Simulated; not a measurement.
{"formula": "Ag2SnSe2S", "space_group": "Cmc2_1", "property": "point defect", "of": {"defect": "Ag vacancy"}, "method": {"name": "HSE06 supercell at one k-point, with the atoms held where r²SCAN+rVV10 left them after a search in PBEsol, and corrected for its size", "program": "VASP 6.6.1, with our DFT code for the band gap and the permittivities, and pydefect 0.10.1 for the correction", "known_error": "This sort of defect wasn't checked systematically, but donors' levels deeper than 0.1 eV were 0.3 eV from measured ones on average, and anion vacancies' 0.5 eV."}, "notes": ["The remaining notes are on the crystal's structure and ground state.", "r²SCAN+rVV10 puts Cu's and Ag's filled d levels too high, so such a compound's gap is typically 0.6 to 1.1 eV too narrow, and can close."], "caution": "Some of these results are doubtful; see the notes after them.", "structure": {"cell": {"a": 12.493, "b": 7.324, "c": 6.826}, "sites": [["Ag", "8b", 0.1465, 0.1598, 0], ["Sn", "4a", 0, 0.3315, 0.4779], ["Se", "8b", 0.1699, 0.178, 0.3801], ["S", "4a", 0, 0.3517, 0.8466]], "relaxed_in": "r²SCAN+rVV10", "starting_structure": "a calculated one from the Alexandria database"}, "values": {"host_band_gap_eV": 0.81, "stable_charges": [0, -1], "transition_levels": [{"charges": "0/-1", "above_valence_band_eV": null, "below_conduction_band_eV": null}]}, "ground_state": {"method": "r²SCAN+rVV10", "program": "our DFT code", "energy_above_hull_meV_per_atom": 39, "magnetic_order": "none"}, "notes_on_the_results": {"notes": ["Charges from +1 to −1 were calculated, in a supercell of 48 atoms whose images lie 10.0 Å apart. There, at one mean-value k-point, away from Γ, VASP relaxed six defect structures with PBEsol, and then, with r²SCAN+rVV10, the best at each charge that the defect held. A relaxation stops, often at its first step in the second functional, once it is predicted to gain under 4 meV more in the first or 8 meV in the second, and that gain is counted. One that runs out of steps may have up to 50 meV left. The size correction (after Kumagai and Oba) uses a static permittivity of 10.4 to 13.2 by axis, from our DFT code's perturbation theory with r²SCAN. That functional gives this crystal a direct gap of only 0.35 eV, so the permittivity is a rough one, from a coarse k-mesh that avoids the points of high symmetry.", "VASP then ran HSE06 on two of the defect's structures and on the perfect cell, with the atoms held. Those are the states that were stable in r²SCAN or might become so, and the hybrid hasn't tested any other charge. The valence-band top is the perfect cell's highest level, moved by r²SCAN's step from its k-point to the true top, and the gap of 0.8 eV is HSE06's by our DFT code. These values leave out spin–orbit coupling, which hardly changes the ground state's gap.", "A carrier that is widely spread in r²SCAN isn't shown to be localised in the hybrid. In so small a cell its exchange with itself and the size correction then make its level too deep, so that isn't settled. In our tests such acceptors came out 0.15 to 0.35 eV deeper than measured.", "As the Fermi level rises through the gap, the defect's charge goes from 0 to −1. (0/−1) isn't settled, and came out 0.05 eV above the valence-band top and 0.76 eV below the conduction-band bottom. No positive state was found to be stable in the gap.", "Counting from the valence-band top, the study from r²SCAN+rVV10's energies, in the same gap, has (0/−1) shallow, about 0.19 eV from the valence-band top by a hydrogen-like model.", "At a charge of −1, its nearest S (at first 2.53 Å away) moves about 0.15 Å inwards, and its 3 nearest Se (at first 2.61 to 2.71 Å away) move about 0.3 Å inwards. At a charge of 0, with one unpaired electron, its nearest S (at first 2.53 Å away) moves about 0.15 Å inwards, and its 3 nearest Se (at first 2.61 to 2.71 Å away) move about 0.3 Å inwards."]}, "run_times": {"this_property": ["Our DFT code, r²SCAN single point, 2 runs (12 atoms): 26 s (36 k-points) and 39 s (120 k-points) on 4 vCPUs (Intel Xeon).", "Our DFT code, r²SCAN single point with band energies (12 atoms, 72 k-points, bands at 84 k-points): 13 s on 16 vCPUs (AMD EPYC).", "Our DFT code, r²SCAN single point with band energies, 2 runs (12 atoms): 22 s (64 k-points, bands at 4 k-points) and 36 s (72 k-points, bands at 8 k-points) on 4 vCPUs.", "Our DFT code, HSE06 single point with band energies, 2 runs (12 atoms, 60 k-points): 3.0 min (bands at 1 k-point) and 5.2 min (bands at 5 k-points) on 16 vCPUs (AMD EPYC).", "Our DFT code, HSE06 single point (12 atoms, 60 k-points): 1.9 min on 16 vCPUs (AMD EPYC).", "Our DFT code, r²SCAN DFPT permittivity and Born charges with their ground state (12 atoms, 36 k-points): 4.1 min on 16 vCPUs (AMD EPYC).", "Our DFT code, r²SCAN DFPT Γ-point phonons with their ground state (12 atoms, 36 k-points): 16 min on 16 vCPUs (AMD EPYC).", "pydefect, finite-size charge corrections, 9 runs: 2 s each on 4 vCPUs (Intel Xeon), summing to 18 s.", "Its runs, timed or not, include those on the perfect crystal, and the semilocal search for the defect's structures."]}}